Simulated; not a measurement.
{"formula": "CuAlO2", "space_group": "R-3m", "property": "effective masses", "method": {"name": "r²SCAN without spin–orbit coupling or phonons, as the bare bands' conductivity masses, averaged over each edge's carriers at 300 K", "program": "The DFT code and BoltzTraP2 26.3.1", "known_error": "In our tests against HSE06 with spin–orbit coupling, r²SCAN's mean masses were 8% off for the electrons of 12 semiconductors and 13% off for the holes of nine, which were mostly too light."}, "notes": ["A carrier's mass is the harmonic mean over directions.", "The distance to the next band is the least at one k-point, among the states within 0.1 eV of the edge.", "Coordinates of k are in the reciprocal axes of the conventional cell.", "The remaining notes are on the crystal's structure and ground state.", "r²SCAN puts Cu's and Ag's filled d levels too high, so such a compound's gap is typically 0.8 to 1.5 eV too narrow, and can close."], "caution": "Some of these results are doubtful; see the notes after them.", "structure": {"cell": {"a": 2.845, "c": 16.943}, "sites": [["Cu", "3a", 0, 0, 0], ["Al", "3b", 0, 0, 0.5], ["O", "6c", 0, 0, 0.1098]], "relaxed_in": "r²SCAN", "starting_structure": "a calculated one from the Materials Project"}, "values": {"electron_mass_mₑ": 0.75, "electron_masses_by_direction_mₑ": {"in the ab plane": 1.4, "along c": 0.4}, "electron_density_of_states_mass_mₑ": 0.87, "effective_density_of_conduction_states_at_300_K_per_cm3": 2e+19, "conduction_bottom_at": "Γ", "distance_to_the_next_conduction_band_eV": 4.42, "hole_mass_mₑ": 2.4, "hole_masses_by_direction_mₑ": {"in the ab plane": 1.9, "along c": 5.6}, "hole_density_of_states_mass_mₑ": 18, "effective_density_of_valence_states_at_300_K_per_cm3": 1.8e+21, "valence_top_at": "near k = (0.2, 0.4, 1)", "distance_to_the_next_valence_band_eV": 0.97}, "measured": ["Measured: hole mass 0.6 m_e (delafossite 3R, single crystal, in the basal plane, 300 K, ARPES).", "Measured: hole mass 0.9 m_e (delafossite 3R, single crystal, in the basal plane, 300 K, ARPES)."], "ground_state": {"method": "r²SCAN", "program": "dft", "energy_above_hull_meV_per_atom": 0, "magnetic_order": "none"}, "notes_on_the_results": {"notes": ["HSE06 puts a band edge in another valley, so the masses may differ from these."]}, "run_times": {"this_property": ["r²SCAN single point with band energies, 6 runs (4 atoms, 256 k-points): from 1 s (bands at 1 k-point) to 3 s (bands at 320 k-points) on 4 vCPUs (AMD EPYC), summing to 13 s.", "BoltzTraP2, band interpolation and Boltzmann transport (4 atoms, 2 bands, 661 irreducible k-points): 15 s on 4 vCPUs (AMD EPYC).", "Together these used 1.9 vCPU-minutes."]}}